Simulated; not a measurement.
{"formula": "Cs4TlNp3O12", "space_group": "Im-3m", "property": "band gap", "method": {"name": "HSE06, without phonons or spin–orbit coupling", "program": "dft", "known_error": "We have no test on such magnets, and in our tests on four magnetic dioxides of actinides HSE06 missed the measured gap by 0.3 eV on average."}, "notes": ["Spin–orbit coupling, which is left out, splits a partly filled f shell, and may change this gap markedly.", "Coordinates of k are in the reciprocal axes of the conventional cell.", "The remaining notes are on the crystal's structure and ground state.", "A partly filled 5f shell has several states in r²SCAN, and a calculation can end in one that is up to 0.1 eV per atom above the lowest, with another gap and another ranking of the magnetic orders.", "The ground state's moments on neptunium are the spins alone, without the orbital moments that spin–orbit coupling brings. The real moments on neptunium, and their order, may be quite different, or they may vanish.", "r²SCAN puts the filled 5f levels of neptunium too high and the empty ones too low, so the real gap may be much wider than r²SCAN's, as it was by 1.5 to 2 eV in our tests of three dioxides.", "r²SCAN can choose the wrong magnetic order, or give one to a crystal that really has none."], "caution": "The crystal's structure or ground state is in some doubt; see the notes after the results.", "values": {"band_gap_eV": 2.59, "gap_type": "direct", "valence_top_at": "H", "conduction_bottom_at": "H", "least_direct_gap_eV": 2.59, "band_gap_with_spin_orbit_eV": null}, "structure": {"cell": {"a": 8.975}, "sites": [["Cs", "8c", 0.25, 0.25, 0.25], ["Tl", "2a", 0, 0, 0], ["Np", "6b", 0, 0.5, 0.5], ["O", "12d", 0.25, 0, 0.5], ["O", "12e", 0.2952, 0, 0]], "relaxed_in": "r²SCAN", "starting_structure": "a calculated one from the Alexandria database"}, "ground_state": {"method": "r²SCAN", "program": "dft", "energy_above_hull_meV_per_atom": 36, "band_gap_eV": 0.72, "band_gap_with_spin_orbit_eV": 0.53, "magnetic_order": "antiferromagnetic"}, "notes_on_the_results": {"notes": ["The valence bands are as high at a point near k = (0.67, 0, 0), to within 0.01 eV.", "HSE06 with spin–orbit coupling isn't set up here for magnets. The change that the coupling makes in r²SCAN would leave a gap of 2.40 eV, but what it does to this partly filled shell there needn't hold in HSE06.", "The remaining notes are on the crystal's structure and ground state.", "A distortion to a lower symmetry strains the crystal by up to 0.3% and shifts atoms by up to 0.09 Å, which is averaged out in the structure that is given."]}, "run_times": {"this_property": ["HSE06 single point with band energies, 2 runs (20 atoms, 3×3×3 k-mesh, spin-polarised): 7.4 min (bands at 6 k-points) and 9.1 min (bands at 8 k-points) on 16 vCPUs (Intel Xeon).", "PBEsol+U single point, 2 runs (20 atoms, 2×2×2 k-mesh, spin-polarised): 29 to 35 s each on 4 vCPUs (Intel Xeon).", "PBEsol+U search for the lowest filling of the orbitals (20 atoms, 2×2×2 k-mesh, spin-polarised, light settings): 2.1 min on 4 vCPUs (Intel Xeon).", "Together these used 4.6 vCPU-hours."]}}